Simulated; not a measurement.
{"formula": "C14H8AuFeN7", "space_group": "C2/m", "property": "electric field gradients and quadrupole couplings", "method": {"name": "r²SCAN+rVV10", "program": "dft", "known_error": "These runs use's own PAW data, which differ from the ground state's."}, "notes": ["The gradients are for atoms at rest. Vzz is the tensor's principal value of largest size. A coupling is the size of eQVzz/h, for the isotope's tabulated quadrupole moment Q (Stone, IAEA, INDC(NDS)-0833, 2021). A site's number counts its element's sites in the structure's order.", "Spin–orbit coupling is left out, which can move the gradients at and beside Au. In our tests it moved some heavy elements' by next to nothing, and Bi's in Bi₂Se₃ by over half.", "Our tests had no ²H, and no ¹⁴N in a molecule. Where water or a CH₃, NH₃ or NH₄ group turns, a measured coupling is an average, and can be far smaller.", "The remaining notes are on the crystal's structure and ground state.", "The gap in r²SCAN+rVV10 is typically 20 to 30% too narrow, by our tests."], "caution": "Some of these results are doubtful; see the notes after them.", "values": {"sites": {"Fe": {"Vzz_1e21_V_per_m2": -2.81, "asymmetry": 0.24}, "Au": {"Vzz_1e21_V_per_m2": -93.1, "asymmetry": 0.06, "Vzz_axis": "along c (towards a neighbouring C)", "isotope": "197Au", "quadrupole_coupling_size_MHz": 1231, "highest_NQR_line_MHz": 616}, "C1": {"Vzz_1e21_V_per_m2": -4.97, "asymmetry": 0.01}, "C2": {"Vzz_1e21_V_per_m2": -4.99, "asymmetry": 0.0}, "C3": {"Vzz_1e21_V_per_m2": 3.14, "asymmetry": 0.73}, "C4": {"Vzz_1e21_V_per_m2": 3.96, "asymmetry": 0.06}, "C5": {"Vzz_1e21_V_per_m2": 2.85, "asymmetry": 0.14}, "C6": {"Vzz_1e21_V_per_m2": -1.44, "asymmetry": 0.19}, "C7": {"Vzz_1e21_V_per_m2": 3.09, "asymmetry": 0.16}, "C8": {"Vzz_1e21_V_per_m2": 2.5, "asymmetry": 0.98}, "N1": {"Vzz_1e21_V_per_m2": -7.72, "asymmetry": 0.16, "isotope": "14N", "quadrupole_coupling_size_MHz": 3.82, "highest_NQR_line_MHz": 3.02}, "N2": {"Vzz_1e21_V_per_m2": -5.72, "asymmetry": 0.07, "isotope": "14N", "quadrupole_coupling_size_MHz": 2.83, "highest_NQR_line_MHz": 2.17}, "N3": {"Vzz_1e21_V_per_m2": -5.6, "asymmetry": 0.05, "isotope": "14N", "quadrupole_coupling_size_MHz": 2.77, "highest_NQR_line_MHz": 2.11}, "N4": {"Vzz_1e21_V_per_m2": 5.61, "asymmetry": 0.78, "isotope": "14N", "quadrupole_coupling_size_MHz": 2.77, "highest_NQR_line_MHz": 2.62}, "N5": {"Vzz_1e21_V_per_m2": -5.52, "asymmetry": 0.02, "isotope": "14N", "quadrupole_coupling_size_MHz": 2.73, "highest_NQR_line_MHz": 2.06}, "H1": {"Vzz_1e21_V_per_m2": 2.7, "asymmetry": 0.05, "isotope": "2H", "quadrupole_coupling_size_MHz": 0.186, "highest_NQR_line_MHz": 0.142}, "H2": {"Vzz_1e21_V_per_m2": 2.86, "asymmetry": 0.09, "isotope": "2H", "quadrupole_coupling_size_MHz": 0.198, "highest_NQR_line_MHz": 0.153}, "H3": {"Vzz_1e21_V_per_m2": 2.82, "asymmetry": 0.08, "isotope": "2H", "quadrupole_coupling_size_MHz": 0.195, "highest_NQR_line_MHz": 0.15}, "H4": {"Vzz_1e21_V_per_m2": 2.73, "asymmetry": 0.06, "isotope": "2H", "quadrupole_coupling_size_MHz": 0.188, "highest_NQR_line_MHz": 0.144}}}, "structure": {"cell": {"a": 11.238, "b": 15.065, "c": 9.977, "beta": 124.3}, "sites": [["Fe", "4i", 0.2115, 0, 0.141], ["Au", "4i", 0.1813, 0, 0.6216], ["C", "4i", 0.188, 0, 0.4293], ["C", "4i", 0.1972, 0, 0.828], ["C", "8j", 0.0158, 0.3818, 0.6832], ["C", "8j", 0.0203, 0.223, 0.6859], ["C", "8j", 0.0576, 0.3017, 0.3631], ["C", "8j", 0.1116, 0.1762, 0.0759], ["C", "8j", 0.1692, 0.228, 0.7801], ["C", "8j", 0.235, 0.3108, 0.8228], ["N", "4g", 0, 0.2327, 0], ["N", "4i", 0.2046, 0, 0.3244], ["N", "4i", 0.2127, 0, 0.9533], ["N", "8j", 0.0711, 0.0905, 0.0484], ["N", "8j", 0.1592, 0.3885, 0.7745], ["H", "8j", 0.0331, 0.1589, 0.3471], ["H", "8j", 0.0445, 0.4429, 0.3551], ["H", "8j", 0.1742, 0.303, 0.4356], ["H", "8j", 0.2368, 0.1694, 0.8244]], "relaxed_in": "r²SCAN+rVV10", "starting_structure": "a measured one from the Crystallography Open Database"}, "ground_state": {"method": "r²SCAN+rVV10", "program": "dft", "energy_above_hull_meV_per_atom": 211, "magnetic_order": "none"}, "notes_on_the_results": {"notes": ["By Löwdin's projections in the DFT code, Au's d orbitals hold 9.50 electrons, and dxy + dx²−y² − (dxz + dyz)/2 − dz² is +0.38, with z along the axis of Vzz. These counts move charge from anions to cations, so they compare only between sites with like neighbours, and to about 0.03 electron. A positive imbalance makes Vzz more positive, but uneven p orbitals, which aren't counted, often outweigh it.", "The gradient at Au is less sure than the known error says. Those of linear gold(I) were 11 to 38% too small, and those of square-planar gold(III) up to 1.9 mm/s off, most of all where the measured one is near zero.", "Where the asymmetry is near 1, Vzz's sign and axis say little.", "The remaining notes are on the crystal's structure and ground state.", "Its volume ends 6% smaller than in the measured structure from which it began. The calculation leaves out thermal and zero-point expansion."]}, "run_times": {"this_property": ["r²SCAN+rVV10 single point with electric field gradients (62 atoms, 60 k-points): 46 s on 4 vCPUs (Intel Xeon).", "r²SCAN+rVV10 single point (62 atoms, 60 k-points): 49 s on 16 vCPUs (AMD EPYC).", "Together these used 16 vCPU-minutes."]}}